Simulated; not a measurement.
{"formula": "Ta2N3", "space_group": "Pnma", "property": "surface energy and work function", "of": {"face": "(0 0 1)", "termination": "Ta, with N at 0.44 Å beneath it as cut"}, "method": {"name": "r²SCAN on a slab", "program": "dft", "known_error": "In our r²SCAN tests, work functions were 0.2 eV too low on average and up to 0.7 (37 faces of 16 crystals), and five elements' mean surface energies within 21% of measurement; compounds' are untested."}, "notes": ["The surface stress is rough: in our test on one face of a metal, it went from 0.8 to 1.9 N/m with the mesh and the thickness.", "The cut isn't flat, but goes round some atoms.", "The cut breaks 32.8 Ta–N (2.09 to 2.20 Å) and 16.4 Ta–Ta (3.14 Å) bonds per nm², for the two new faces together.", "The slab is bare and stoichiometric. A learned potential (PET-OMat) chose its cut and starting positions, from which r²SCAN relaxed it. A reconstruction may have been missed, and no other thickness was tried.", "The values leave out spin–orbit coupling."], "values": {"surface_energy_J_per_m2": 2.23, "work_function_eV": 3.92, "tensile_surface_stress_averaged_over_directions_N_per_m": -4.3, "outer_atoms_move_out_from_slab_middle_A": {"Ta": -0.75}}, "structure": {"cell": {"a": 8.19, "b": 2.981, "c": 8.148}, "sites": [["Ta", "4c", 0.021, 0.25, 0.1869], ["Ta", "4c", 0.1939, 0.25, 0.5051], ["N", "4c", 0.121, 0.25, 0.9515], ["N", "4c", 0.2803, 0.25, 0.1998], ["N", "4c", 0.4535, 0.25, 0.8747]], "relaxed_in": "r²SCAN", "starting_structure": "a calculated one from the Materials Cloud three-dimensional crystals database, as copied in the data set Massive Atomic Diversity", "slab": {"atoms": 40, "thickness_A": 16.3, "surface_cell": {"a": 2.98, "b": 8.19, "gamma": 90.0}}}, "ground_state": {"method": "r²SCAN", "program": "dft", "energy_above_hull_meV_per_atom": 55, "magnetic_order": "none"}, "notes_on_the_results": {"notes": ["Relaxing forms new Ta–N bonds of 1.89 Å in place of severed ones."]}, "run_times": {"this_property": ["The learned potential PET-OMat, first guess at the structure, which DFT may not use (20 atoms): 12 s on 4 vCPUs (AMD EPYC).", "The learned potential PET-OMat, screening and relaxations of candidate slabs, 4 runs: from 72 s (at most 200 atoms, 1 face) to 5.7 min (at most 112 atoms, 12 faces) on 16 vCPUs, summing to 9.5 min.", "r²SCAN relaxation in a fixed cell, 3 runs (40 atoms, cell with vacuum): from 6.0 min (52 k-points, 9 steps) to 17 min (65 k-points, 24 steps) on 16 vCPUs (Intel Xeon), summing to 31 min.", "r²SCAN single point, 6 runs: from 19 s (20 atoms, 1,064 k-points) to 77 s (40 atoms, 133 k-points, cell with vacuum) on 16 vCPUs, summing to 4.9 min.", "Together these used 12 vCPU-hours.", "These runs were for 3 cuts of its faces together."]}}